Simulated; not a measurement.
{"material": "K", "space_group": "Im-3m (229)", "method": "Plane-wave PAW DFT in our DFT code, on a perfect, fully ordered crystal, which may really be disordered, or stable only at another pressure or temperature. The main method, r²SCAN, relaxed it at 0 K within its space group, and searched its primitive cell for a lower electronic or magnetic state. Its Fermi surface is in r²SCAN, PBEsol, LAK (the meta-GGA of Lebeda, Aschebrock and Kümmel) and HSE06, all from that structure and any moments, with no further search. Spin–orbit coupling is left out unless it's named. The interpolated bands were cut into sheets at a row of energies, for a thermal mean at 295 K, and Chambers's formula was summed over the electrons' semiclassical orbits on them, without magnetic breakdown. Except in any section on phonons, the scattering isn't calculated. Every state is assumed to have either the same mean free path λ or the same relaxation time, whose size then cancels from the weak-field Hall coefficient.", "definitions": "The Hall tensor R is that of E = (R B) × J, and is negative for electrons. Its mean is a third of its trace. The Hall density is 1/|eR|, from that mean, and counts the carriers only for a single round pocket. ρλ is the resistivity times an equal path, and its mean is that of the mean conductivity. The Hall mobility is the size of the mean R over the mean resistivity, so in an anisotropic metal it mixes directions. It's left out where the anisotropy is extreme, or puts it above the mobility for every choice of axes. The ballistic conductance is per area of the named plane. x lies along a, y in the plane of a and b, and z at right angles to both.", "tests": "Our tests, as shares of a Hall tensor's largest component (or of 0.5e-10 m³/C, if that is more), for assumed scattering: in the main method, finer meshes and sheets moved about 4,000 metals' tensors at 0 K by a median 0.3%, about one in 100 by over 10%, and the worst by 56%. Our own sum over the triangles stands in for the orbits where the usual sheets failed, where ρλ differs over tenfold between directions, or where the tensors at 0 and 295 K lie very far apart. In PBEsol, VASP with BoltzTraP2 repeated 131 cells of up to 8 atoms within a median 2.5% for equal paths and 5% for equal times, though a tenth were over about 20% off, and the worst 73%. The finer settings moved the mean transverse magnetoresistance at 100 T nm by a median 0.3% of itself and up to 20%, where it's over 0.001%. HSE06's k-mesh is twice as coarse as the others', and neither it nor the phonons' meshes were tested.", "lab_check": "Our Hall coefficients missed their lab check, which was fixed beforehand for equal paths. In 16 nonmagnetic elements at room temperature, the main method's differed from the measured ones by a median 59%, and had the wrong sign in 5 of the 14 that aren't near zero. For equal times they differed by 41%, with one of those signs wrong and another value near zero, and with the phonons' own scattering by 24% (in 15), with none wrong. Most of the measurements were taken at second hand, and one doubtful one was left out.", "series": ["Elemental metals: Hall coefficients"], "with_the_phonons'_scattering": {"method": "The linearised Boltzmann equation was solved at 295 K, at each functional's own 0 K lattice and without spin–orbit coupling, with harmonic phonons and their couplings from density-functional perturbation theory. It leaves out thermal expansion, anharmonicity, defects and all other scattering. The mean free path is ρλ over the resistivity, averaged over three axes.", "by_method": {"r²SCAN": {"Hall_coefficient_1e-10_m3_C": -4.79, "resistivity_uohm_cm": 3.38, "mean_free_path_nm": 67.8, "Hall_mobility_cm2_V_s": 140.0, "cell_lengths_A": [5.349, 5.349, 5.349]}, "PBEsol": {"Hall_coefficient_1e-10_m3_C": -4.41, "resistivity_uohm_cm": 5.97, "mean_free_path_nm": 36.5, "Hall_mobility_cm2_V_s": 74.0, "cell_lengths_A": [5.215, 5.215, 5.215]}, "RPBE": {"Hall_coefficient_1e-10_m3_C": -5.01, "resistivity_uohm_cm": 7.56, "mean_free_path_nm": 31.3, "Hall_mobility_cm2_V_s": 66.0, "cell_lengths_A": [5.439, 5.439, 5.439]}}, "the_resistivity's_lab_check": "This method passed its lab check on elemental metals. At room temperature the main method differed from the measured phonon-limited resistivities of 7 nonmagnetic cubic metals by 8% on average (6 too low), and gave no value for one hexagonal one. In the one magnet, whose scattering by spins it leaves out, it was 55% too low. It differed from less certain values for Ru by 13% on average (all too low)."}, "Hall_coefficient_at_295_K_for_assumed_scattering_1e-10_m3_C": {"r²SCAN": {"equal_mean_free_paths": -4.78, "equal_relaxation_times": -4.78}, "PBEsol": {"equal_mean_free_paths": -4.78, "equal_relaxation_times": -4.78}, "LAK": {"equal_mean_free_paths": -4.78, "equal_relaxation_times": -4.78}, "HSE06": {"equal_mean_free_paths": -4.78, "equal_relaxation_times": -4.78}}, "its_mean_for_equal_paths": {"sign": "All 4 methods with a value have it negative, though they share that assumption.", "range_across_methods_1e-10_m3_C": 0.0, "as_percent_of_their_mean_size": 0.0}, "from_that_mean": {"r²SCAN": {"sign": "as of electrons", "Hall_density_1e22_per_cm3": 1.31, "Hall_density_per_atom": 0.999, "Hall_mobility_for_each_nm_of_path_cm2_V_s": 2.09}, "PBEsol": {"sign": "as of electrons", "Hall_density_1e22_per_cm3": 1.31, "Hall_density_per_atom": 0.999, "Hall_mobility_for_each_nm_of_path_cm2_V_s": 2.09}, "LAK": {"sign": "as of electrons", "Hall_density_1e22_per_cm3": 1.31, "Hall_density_per_atom": 0.999, "Hall_mobility_for_each_nm_of_path_cm2_V_s": 2.09}, "HSE06": {"sign": "as of electrons", "Hall_density_1e22_per_cm3": 1.31, "Hall_density_per_atom": 0.999, "Hall_mobility_for_each_nm_of_path_cm2_V_s": 2.09}}, "by_band_in_r²SCAN_for_equal_paths": {"about": "The bands near the Fermi level, upwards in energy, but for those with next to no part. Two that a screw axis sticks together on a face of the zone count as one.", "bands": [{"percent_of_the_conductivity": 100.0, "part_of_the_mean_Hall_coefficient_1e-10_m3_C": -4.78}]}, "magnetoresistance": {"about": "The rise of the resistivity in a field, in % and to no finer than 0.001, for equal paths. It depends only on the field times the path. A mean is over fields and currents along x, y and z. These values have no lab check.", "transverse_mean": {"r²SCAN": {"100 T nm": 0.0, "1000 T nm": 0.001}, "PBEsol": {"100 T nm": 0.0, "1000 T nm": 0.003}, "LAK": {"100 T nm": 0.0, "1000 T nm": 0.001}, "HSE06": {"100 T nm": 0.0, "1000 T nm": 0.001}}, "longitudinal_mean": {"r²SCAN": {"100 T nm": 0.0, "1000 T nm": 0.0}, "PBEsol": {"100 T nm": 0.0, "1000 T nm": 0.001}, "LAK": {"100 T nm": 0.0, "1000 T nm": 0.0}, "HSE06": {"100 T nm": 0.0, "1000 T nm": 0.0}}}, "Fermi_surface": {"r²SCAN": {"rho_lambda_1e-16_ohm_m2": 22.9, "mean_speed_1e5_m_s": 8.42, "ballistic_conductance_1e15_S_m2": {"(001)": 0.328, "(110)": 0.327, "(111)": 0.327}}, "PBEsol": {"rho_lambda_1e-16_ohm_m2": 22.9, "mean_speed_1e5_m_s": 7.88, "ballistic_conductance_1e15_S_m2": {"(001)": 0.328, "(110)": 0.327, "(111)": 0.328}}, "LAK": {"rho_lambda_1e-16_ohm_m2": 22.9, "mean_speed_1e5_m_s": 8.65, "ballistic_conductance_1e15_S_m2": {"(001)": 0.328, "(110)": 0.327, "(111)": 0.327}}, "HSE06": {"rho_lambda_1e-16_ohm_m2": 22.9, "mean_speed_1e5_m_s": 9.05, "ballistic_conductance_1e15_S_m2": {"(001)": 0.328, "(110)": 0.327, "(111)": 0.327}}}, "at_0_K": {"Hall_coefficient_1e-10_m3_C": {"r²SCAN": {"equal_mean_free_paths": -4.78, "equal_relaxation_times": -4.78}}, "largest_change_of_a_component_with_finer_meshes_and_sheets_in_r²SCAN": {"equal_mean_free_paths": {"1e-10_m3_C": 0.005, "percent_of_the_largest_component": 0.1}, "equal_relaxation_times": {"1e-10_m3_C": 0.004, "percent_of_the_largest_component": 0.1}}}, "copper_calculated_likewise": {"Hall_coefficient_at_295_K_1e-10_m3_C": {"with_the_phonons'_scattering": {"r²SCAN": -0.399, "PBEsol": -0.389, "RPBE": -0.477}, "equal_mean_free_paths": {"r²SCAN": -0.357, "PBEsol": -0.358, "LAK": -0.35, "HSE06": -0.375}, "equal_relaxation_times": {"r²SCAN": -0.452, "PBEsol": -0.453, "LAK": -0.444, "HSE06": -0.472}}, "transverse_magnetoresistance_at_100_T_nm_percent": {"r²SCAN": 0.027, "PBEsol": 0.027, "LAK": 0.027, "HSE06": 0.028}}, "structure_in_r²SCAN": {"conventional_cell": {"lengths_A": [5.3488, 5.3488, 5.3488], "angles_deg": [90.0, 90.0, 90.0]}, "primitive_vectors_A": [[-2.6744, 2.6744, 2.6744], [2.6744, -2.6744, 2.6744], [2.6744, 2.6744, -2.6744]], "fractional_sites": [["K", 0.0, 0.0, 0.0]]}, "run_times": ["r²SCAN relaxation of the crystal, with a search for lower electronic states, in our DFT code (1 atoms): 44 s on 16 vCPUs (Intel Xeon).", "r²SCAN Fermi sheets at 295 K, with their orbits in a magnetic field, in our DFT code (1 atoms): 8 s on 16 vCPUs (AMD EPYC).", "r²SCAN Fermi sheets at 0 K, with their orbits in a magnetic field, in our DFT code, 2 runs (1 atoms): 5 to 10 s each on 16 vCPUs (Intel Xeon).", "PBEsol Fermi sheets at 295 K, with their orbits in a magnetic field, in our DFT code (1 atoms): 9 s on 16 vCPUs (AMD EPYC).", "LAK Fermi sheets at 295 K, with their orbits in a magnetic field, in our DFT code (1 atoms): 12 s on 16 vCPUs (AMD EPYC).", "HSE06 Fermi sheets at 295 K, with their orbits in a magnetic field, in our DFT code (1 atoms): 14 s on 16 vCPUs (Intel Xeon).", "r²SCAN phonons and their Hall coefficient, in our DFT code (1 atoms): 88 s on 32 vCPUs (AMD EPYC).", "PBEsol relaxation of the crystal, with a search for lower electronic states, in our DFT code (1 atoms): 11 s on 32 vCPUs (Intel Xeon).", "PBEsol phonons and their Hall coefficient, in our DFT code (1 atoms): 78 s on 32 vCPUs (Intel Xeon).", "RPBE relaxation of the crystal, with a search for lower electronic states, in our DFT code (1 atoms): 12 s on 32 vCPUs (Intel Xeon).", "RPBE phonons and their Hall coefficient, in our DFT code (1 atoms): 41 s on 32 vCPUs (Intel Xeon)."]}